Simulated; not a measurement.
{"formula": "GaAlBi2", "space_group": "R3m", "property": "Raman spectrum", "method": {"name": "harmonic modes at Γ, from force constants by displacements in r²SCAN+rVV10", "program": "The DFT code, with our own scripts for the modes and their symmetries", "known_error": "In our tests on 8 metals, half of 23 measured Raman lines were met within 2.1%, but three were 13 to 15% off."}, "notes": ["Only a few kinds of bond are examined in naming a mode's motion, so it may also stretch others.", "The lines' areas aren't calculated.", "The k-points can move a metal's low modes far: in our tests a denser mesh raised one by half in one metal, and made a large imaginary one real in another.", "The vibrations are calculated without spin–orbit coupling, which can shift them with such heavy atoms."], "caution": "Some of these results are doubtful; see the notes after them.", "values": {"lines_allowed_by_symmetry": 6, "strongest_line_cm-1": null, "strongest_line_percent_of_area": null, "strongest_line_efficiency_1e-9_per_cm_per_sr": null, "total_efficiency_1e-9_per_cm_per_sr": null, "lines": [{"frequency_cm-1": 32, "symmetry": "E", "kinetic_energy_and_motion": "Bi 82%"}, {"frequency_cm-1": 108, "symmetry": "A1", "kinetic_energy_and_motion": "Bi 99%"}, {"frequency_cm-1": 186, "symmetry": "E", "kinetic_energy_and_motion": "Ga 74%, Bi 25%; stretches Ga–Bi"}, {"frequency_cm-1": 189, "symmetry": "A1", "kinetic_energy_and_motion": "Ga 86%; stretches Ga–Bi"}, {"frequency_cm-1": 285, "symmetry": "E", "kinetic_energy_and_motion": "Al 89%; stretches Al–Bi"}, {"frequency_cm-1": 293, "symmetry": "A1", "kinetic_energy_and_motion": "Al 94%; stretches Al–Bi"}], "optical_modes_by_where_symmetry_allows_them": {"Raman and infrared": "3A1 + 3E"}}, "structure": {"cell": {"a": 4.477, "c": 21.928}, "sites": [["Ga", "3a", 0, 0, 0], ["Al", "3a", 0, 0, 0.4996], ["Bi", "3a", 0, 0, 0.1247], ["Bi", "3a", 0, 0, 0.6251]], "relaxed_in": "r²SCAN+rVV10", "starting_structure": "a guess, made by putting other elements into another crystal's structure, and relaxing or resizing it with learned potentials"}, "ground_state": {"method": "r²SCAN+rVV10", "program": "dft", "energy_above_hull_meV_per_atom": 18, "magnetic_order": "none"}, "notes_on_the_results": {"notes": ["In r²SCAN+rVV10 the crystal has no gap, so any laser would be in resonance.", "A separate calculation of its harmonic spectrum, by frozen waves, found no imaginary mode at its own wavevectors.", "The remaining notes are on the crystal's structure and ground state.", "The ground state's bands, in r²SCAN+rVV10, touch or overlap only slightly, and that functional can close a real gap.", "Spin–orbit coupling takes the ground state's density of states at the Fermi level from 0.01 to 0.03 per eV per atom."]}, "run_times": {"this_property": ["r²SCAN+rVV10 finite-difference Γ-point phonons with their ground state (4 atoms, 1,728 k-points): 2.9 min on 16 vCPUs (Intel Xeon)."]}}